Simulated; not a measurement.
{"material": "amorphous Ga₀.₇Zr₀.₃O₁.₆₅ on Ge", "family": "amorphous insulators on silicon, germanium and other cubic channels", "design": {"channel": "Ge", "host": "Ga", "guest": "Zr", "share": 0.3, "nitrogen": 0}, "what": "one periodic stack of amorphous Ga₀.₇Zr₀.₃O₁.₆₅ and Ge(001), with two interfaces", "formula": "Ga38Zr16Ge88O105", "method": "A stack is periodic, with two abrupt interfaces on Ge(001), and has no native oxide, interlayer, hydrogen or fixed charge. The insulator has just enough extra anions to take the electrons of the faces' cut bonds. The insulator was melted and quenched between the faces by the learned potential PET-MAD, with every mass set to 25 u, under restraints that keep the channel whole, its back bonds free of anions, the anions apart and the film unpolarised. Then r²SCAN relaxed it for up to about eight steps at one k-point, with the channel's inner planes held, and lined up the two sides by the potentials at their atoms. The insulator's edges are medians over 6 cells of the glass alone, which PET-MAD quenched and r²SCAN relaxed. They are from PBE0 with 1/ε∞ of exact exchange, in one snapshot of PET-MAD's zero-point and 300 K vibrations. The channel's edges are HSE06's at r²SCAN's lattice, with the valence edge raised as spin–orbit coupling raises r²SCAN's. The code is our DFT code, but for the channel's lattice and spin–orbit shift and the glass's ε∞, which are VASP's.", "check_against_measurements": {"summary": "This method failed its check, against internal photoemission from one group on 12 channels and photoemission from seven groups on silicon. Between channels, a change in the insulator's conduction edge over the channel's valence edge was 0.68 eV off (root mean square), where 0.5 was allowed and predicting no change gives 0.70. A change of insulator was 0.69 eV off for electrons, against 0.64, and 0.87 for holes, against 0.92. Without silica, both were about twice as far off as predicting no change. Against internal photoemission, the conduction edges of insulators other than silica lay 0.5 eV too low on silicon, on average, and 0.5 eV too high on germanium. Barriers for holes were 0.7 eV too high on average, and Al₂O₃'s and HfO₂'s on silicon 0.9 to 2.3 eV too high. Nine of the alloy channels weren't compared, SiGe among them. The channel's gap, which the barrier for electrons subtracts, is unchecked, as are the density, the permittivity and the bonds.", "properties": {}}, "caveats": ["The potential feels no long-range field, and it sets where the ions near the interface end up, and so the interface's dipole. Melting eight pairs again in r²SCAN moved their mean barriers by up to 0.7 eV, and the standard errors leave that out.", "A stack has a gap if r²SCAN gives it over 0.3 eV at its one k-point. The others are averaged in, and the mean is unsound if they are the majority.", "By our own rule, a cell is partly crystallised if its cations' strongest Bragg peak is over half a perfect crystal's. Glassy ones have 0.15 to 0.4 of it, and some lie between.", "The hybrid's gaps of these glasses can miss those of real films by about 2 eV either way. Silica's is 9.9 eV against a measured 8.9 (Afanas'ev and Stesmans, 2000)."], "this_stack": {"electron_barrier_ev": 0.783, "hole_barrier_ev": 3.901, "r2scan_gap_at_one_k_point_ev": 0.929}, "mean_of_all_stacks": {"electron_barrier_ev": 1.096, "hole_barrier_ev": 3.588, "percent_with_a_gap": 100.0}, "partly_crystallised": false, "strongest_bragg_peak_of_the_cations": 0.166, "mean_atom_of_the_channel_faces": {"bonds_to_insulator_anions": 2.0, "bonds_to_insulator_cations": 0.0, "bonds_along_the_face": 0.0, "share_with_under_four_bonds": 0.0}, "largest_force_left_ev_angstrom": 0.08, "quench_ps": 14.7, "structure_from_learned_potential": {"lattice_angstrom": [[11.361, 0.0, 0.0], [0.0, 11.361, 0.0], [0.0, 0.0, 33.45]], "sites_fractional": [["Ge", 0.0206, 0.0179, 0.4229], ["Ge", 0.2383, 0.2284, 0.4261], ["Ge", 0.9738, 0.4924, 0.4213], ["Ge", 0.2702, 0.7728, 0.4247], ["Ge", 0.4752, 0.9865, 0.4223], ["Ge", 0.7706, 0.2767, 0.4333], ["Ge", 0.5166, 0.5599, 0.4308], ["Ge", 0.7502, 0.7352, 0.4181], ["Ge", 0.1285, 0.378, 0.3862], ["Ge", 0.3649, 0.1199, 0.3793], ["Ge", 0.1265, 0.8751, 0.3809], ["Ge", 0.3774, 0.635, 0.3806], ["Ge", 0.613, 0.3808, 0.3923], ["Ge", 0.8697, 0.1331, 0.3859], ["Ge", 0.6271, 0.8809, 0.3834], ["Ge", 0.8695, 0.6172, 0.3743], ["Ge", 0.0024, 0.2525, 0.3421], ["Ge", 0.2466, 0.9968, 0.3373], ["Ge", 0.0002, 0.7499, 0.3391], ["Ge", 0.2513, 0.5007, 0.3416], ["Ge", 0.499, 0.2526, 0.3434], ["Ge", 0.752, 0.0043, 0.3415], ["Ge", 0.505, 0.7571, 0.3392], ["Ge", 0.737, 0.4886, 0.34], ["Ge", 0.125, 0.125, 0.2972], ["Ge", 0.375, 0.375, 0.2972], ["Ge", 0.125, 0.625, 0.2972], ["Ge", 0.375, 0.875, 0.2972], ["Ge", 0.625, 0.125, 0.2972], ["Ge", 0.875, 0.375, 0.2972], ["Ge", 0.625, 0.625, 0.2972], ["Ge", 0.875, 0.875, 0.2972], ["Ge", 0.0, 0.0, 0.2547], ["Ge", 0.25, 0.25, 0.2547], ["Ge", 0.0, 0.5, 0.2547], ["Ge", 0.25, 0.75, 0.2547], ["Ge", 0.5, 0.0, 0.2547], ["Ge", 0.75, 0.25, 0.2547], ["Ge", 0.5, 0.5, 0.2547], ["Ge", 0.75, 0.75, 0.2547], ["Ge", 0.125, 0.375, 0.2123], ["Ge", 0.375, 0.125, 0.2123], ["Ge", 0.125, 0.875, 0.2123], ["Ge", 0.375, 0.625, 0.2123], ["Ge", 0.625, 0.375, 0.2123], ["Ge", 0.875, 0.125, 0.2123], ["Ge", 0.625, 0.875, 0.2123], ["Ge", 0.875, 0.625, 0.2123], ["Ge", 0.0, 0.25, 0.1698], ["Ge", 0.25, 0.0, 0.1698], ["Ge", 0.0, 0.75, 0.1698], ["Ge", 0.25, 0.5, 0.1698], ["Ge", 0.5, 0.25, 0.1698], ["Ge", 0.75, 0.0, 0.1698], ["Ge", 0.5, 0.75, 0.1698], ["Ge", 0.75, 0.5, 0.1698], ["Ge", 0.125, 0.125, 0.1274], ["Ge", 0.375, 0.375, 0.1274], ["Ge", 0.125, 0.625, 0.1274], ["Ge", 0.375, 0.875, 0.1274], ["Ge", 0.625, 0.125, 0.1274], ["Ge", 0.875, 0.375, 0.1274], ["Ge", 0.625, 0.625, 0.1274], ["Ge", 0.875, 0.875, 0.1274], ["Ge", 0.9962, 0.0012, 0.0849], ["Ge", 0.2582, 0.2481, 0.0849], ["Ge", 0.9957, 0.5036, 0.0841], ["Ge", 0.2568, 0.7498, 0.0833], ["Ge", 0.5019, 0.9958, 0.0816], ["Ge", 0.7528, 0.2518, 0.0846], ["Ge", 0.499, 0.5012, 0.0826], ["Ge", 0.7535, 0.7512, 0.0825], ["Ge", 0.1342, 0.382, 0.0473], ["Ge", 0.3809, 0.1279, 0.0392], ["Ge", 0.128, 0.8813, 0.0448], ["Ge", 0.3831, 0.6299, 0.037], ["Ge", 0.6326, 0.378, 0.0418], ["Ge", 0.8787, 0.1312, 0.0418], ["Ge", 0.636, 0.8765, 0.0374], ["Ge", 0.8807, 0.6322, 0.0377], ["Ge", 0.0286, 0.2463, 0.0052], ["Ge", 0.2232, 0.0268, 0.0012], ["Ge", 0.0301, 0.7479, 0.9979], ["Ge", 0.2236, 0.5247, 0.0009], ["Ge", 0.5288, 0.2385, 0.9985], ["Ge", 0.7402, 0.032, 0.9956], ["Ge", 0.5388, 0.7273, 0.9928], ["Ge", 0.741, 0.5143, 0.9958], ["Zr", 0.7138, 0.5443, 0.8973], ["O", 0.1686, 0.6005, 0.6722], ["Ga", 0.0993, 0.5414, 0.832], ["O", 0.5101, 0.4085, 0.5937], ["O", 0.0388, 0.3976, 0.8127], ["Zr", 0.0782, 0.0991, 0.5106], ["O", 0.3303, 0.2582, 0.4663], ["O", 0.3299, 0.4599, 0.524], ["O", 0.6325, 0.6111, 0.972], ["Ga", 0.2132, 0.4577, 0.7591], ["O", 0.8429, 0.4822, 0.7553], ["Ga", 0.8186, 0.7332, 0.6163], ["Ga", 0.1192, 0.1821, 0.885], ["O", 0.0868, 0.7378, 0.6045], ["Zr", 0.4485, 0.3424, 0.7491], ["Ga", 0.0259, 0.6103, 0.5713], ["O", 0.7038, 0.4712, 0.6408], ["Ga", 0.9179, 0.3608, 0.9202], ["Zr", 0.7153, 0.2288, 0.8652], ["O", 0.4751, 0.0642, 0.8174], ["Ga", 0.7526, 0.2524, 0.7637], ["O", 0.1232, 0.1376, 0.9825], ["Ga", 0.6182, 0.887, 0.6561], ["O", 0.3071, 0.3032, 0.5796], ["Ga", 0.1176, 0.4397, 0.6727], ["O", 0.267, 0.4506, 0.9583], ["O", 0.806, 0.9943, 0.9503], ["O", 0.9289, 0.097, 0.5472], ["O", 0.6639, 0.7307, 0.6309], ["Ga", 0.0952, 0.0029, 0.7021], ["O", 0.3371, 0.4741, 0.7245], ["O", 0.727, 0.8708, 0.7018], ["O", 0.5881, 0.2597, 0.7765], ["Ga", 0.221, 0.4326, 0.9081], ["O", 0.0925, 0.3342, 0.8975], ["O", 0.2189, 0.5719, 0.7965], ["O", 0.7934, 0.829, 0.8096], ["O", 0.5809, 0.9258, 0.7723], ["O", 0.7708, 0.3465, 0.5618], ["O", 0.9842, 0.7469, 0.5351], ["O", 0.3794, 0.731, 0.7247], ["O", 0.1089, 0.1404, 0.4436], ["Zr", 0.0802, 0.2405, 0.7827], ["O", 0.4241, 0.0626, 0.5464], ["O", 0.8693, 0.4661, 0.8785], ["O", 0.8737, 0.7636, 0.745], ["O", 0.65, 0.6363, 0.4417], ["Ga", 0.5295, 0.0643, 0.5864], ["O", 0.1013, 0.272, 0.519], ["O", 0.5235, 0.2684, 0.5173], ["O", 0.0677, 0.8713, 0.8006], ["O", 0.198, 0.5632, 0.8743], ["Ga", 0.8928, 0.8472, 0.6985], ["O", 0.0312, 0.4429, 0.5869], ["O", 0.927, 0.2429, 0.7488], ["O", 0.3659, 0.7468, 0.8151], ["O", 0.7604, 0.3083, 0.7047], ["O", 0.7214, 0.0815, 0.8339], ["Zr", 0.7917, 0.1262, 0.6853], ["O", 0.4748, 0.3224, 0.9593], ["O", 0.0191, 0.9509, 0.472], ["Ga", 0.9146, 0.3909, 0.7183], ["Zr", 0.404, 0.322, 0.6372], ["O", 0.8723, 0.8877, 0.597], ["O", 0.6705, 0.1193, 0.5644], ["Ga", 0.4472, 0.8042, 0.7675], ["O", 0.4327, 0.6044, 0.4724], ["Zr", 0.8225, 0.0755, 0.5912], ["Ga", 0.7796, 0.8242, 0.8647], ["O", 0.9114, 0.9134, 0.8753], ["Zr", 0.3287, 0.6418, 0.5185], ["Ga", 0.2923, 0.0561, 0.7415], ["O", 0.632, 0.1347, 0.9787], ["O", 0.4887, 0.6491, 0.8794], ["O", 0.0747, 0.8431, 0.697], ["O", 0.8499, 0.2266, 0.9006], ["O", 0.4989, 0.8057, 0.951], ["O", 0.7917, 0.3061, 0.8149], ["Ga", 0.487, 0.3317, 0.906], ["Zr", 0.3713, 0.5723, 0.8435], ["O", 0.5386, 0.1846, 0.8875], ["O", 0.1248, 0.6324, 0.9816], ["O", 0.4708, 0.5019, 0.6601], ["O", 0.8791, 0.3868, 0.4431], ["Ga", 0.4343, 0.363, 0.5478], ["O", 0.7863, 0.4625, 0.9479], ["O", 0.0665, 0.1321, 0.8327], ["Ga", 0.0199, 0.8606, 0.5744], ["O", 0.6224, 0.8699, 0.8676], ["Zr", 0.8583, 0.4752, 0.8139], ["Ga", 0.9423, 0.7709, 0.794], ["Ga", 0.9451, 0.9503, 0.9296], ["O", 0.9575, 0.4205, 0.665], ["O", 0.2642, 0.9435, 0.96], ["O", 0.3135, 0.9288, 0.6083], ["Ga", 0.4984, 0.8045, 0.8973], ["O", 0.1876, 0.8984, 0.8616], ["Ga", 0.553, 0.0971, 0.7638], ["Zr", 0.5511, 0.5844, 0.6142], ["O", 0.9773, 0.3461, 0.9702], ["O", 0.1185, 0.9716, 0.5565], ["O", 0.7715, 0.7031, 0.8978], ["O", 0.4158, 0.1535, 0.7409], ["Ga", 0.4239, 0.0896, 0.8684], ["O", 0.205, 0.7337, 0.4717], ["O", 0.8665, 0.598, 0.59], ["O", 0.5888, 0.4683, 0.7368], ["Ga", 0.3753, 0.0048, 0.6522], ["O", 0.2443, 0.3627, 0.6544], ["Ga", 0.0734, 0.7254, 0.659], ["Ga", 0.4211, 0.8051, 0.5914], ["Ga", 0.2369, 0.8484, 0.8119], ["Zr", 0.1744, 0.3918, 0.5515], ["O", 0.1314, 0.0911, 0.7484], ["Ga", 0.2481, 0.9707, 0.9077], ["O", 0.364, 0.4084, 0.8805], ["O", 0.1613, 0.5793, 0.5413], ["O", 0.9094, 0.725, 0.6619], ["O", 0.969, 0.6308, 0.82], ["O", 0.8516, 0.212, 0.6308], ["O", 0.4203, 0.7044, 0.6361], ["O", 0.9352, 0.0179, 0.6907], ["Zr", 0.0126, 0.7549, 0.4775], ["O", 0.7509, 0.216, 0.4803], ["O", 0.012, 0.5881, 0.4603], ["O", 0.2507, 0.0601, 0.5051], ["O", 0.4693, 0.6431, 0.5641], ["O", 0.3344, 0.8113, 0.5428], ["O", 0.4586, 0.4862, 0.8004], ["Zr", 0.8515, 0.4079, 0.6088], ["O", 0.704, 0.5553, 0.8264], ["O", 0.2517, 0.3046, 0.7762], ["O", 0.5156, 0.0647, 0.4643], ["O", 0.2489, 0.0381, 0.6866], ["O", 0.4464, 0.143, 0.628], ["Zr", 0.3509, 0.618, 0.6854], ["Ga", 0.601, 0.5559, 0.7834], ["O", 0.8559, 0.7864, 0.4522], ["Ga", 0.4074, 0.1396, 0.4966], ["O", 0.0008, 0.8192, 0.9532], ["O", 0.7126, 0.0297, 0.6443], ["O", 0.0869, 0.4122, 0.7277], ["O", 0.6246, 0.3903, 0.8841], ["O", 0.2762, 0.1313, 0.8876], ["Ga", 0.0429, 0.9694, 0.8484], ["Ga", 0.6841, 0.2508, 0.5282], ["O", 0.4875, 0.9374, 0.6829], ["O", 0.3767, 0.876, 0.4405], ["O", 0.4035, 0.9362, 0.888], ["O", 0.0713, 0.039, 0.9071], ["Ga", 0.712, 0.8166, 0.7565], ["O", 0.5073, 0.3036, 0.6902], ["O", 0.7087, 0.1055, 0.7393], ["Ga", 0.6358, 0.4113, 0.6875], ["Ga", 0.6088, 0.9728, 0.827], ["Ga", 0.2862, 0.9678, 0.5516], ["O", 0.5511, 0.9084, 0.6009], ["O", 0.5909, 0.7093, 0.7667], ["O", 0.3177, 0.9232, 0.7707]]}, "structure_after_r2scan": {"lattice_angstrom": [[11.361, 0.0, 0.0], [0.0, 11.361, 0.0], [0.0, 0.0, 33.45]], "sites_fractional": [["Ge", 0.0197, 0.0145, 0.422], ["Ge", 0.2365, 0.2231, 0.427], ["Ge", 0.9718, 0.4864, 0.4203], ["Ge", 0.2704, 0.7699, 0.4242], ["Ge", 0.4749, 0.9804, 0.4225], ["Ge", 0.7714, 0.2726, 0.4326], ["Ge", 0.5169, 0.5549, 0.4289], ["Ge", 0.7475, 0.7291, 0.418], ["Ge", 0.1301, 0.3755, 0.3872], ["Ge", 0.3652, 0.1162, 0.3803], ["Ge", 0.1255, 0.8723, 0.3812], ["Ge", 0.3776, 0.6332, 0.3803], ["Ge", 0.6133, 0.3764, 0.3928], ["Ge", 0.8697, 0.1305, 0.3858], ["Ge", 0.6279, 0.8783, 0.3842], ["Ge", 0.8677, 0.6135, 0.3741], ["Ge", 0.0031, 0.2512, 0.3421], ["Ge", 0.2462, 0.9955, 0.3372], ["Ge", 0.9983, 0.7475, 0.3387], ["Ge", 0.2504, 0.4991, 0.3411], ["Ge", 0.4978, 0.2507, 0.3429], ["Ge", 0.751, 0.0026, 0.3409], ["Ge", 0.5045, 0.7566, 0.339], ["Ge", 0.7346, 0.4859, 0.3393], ["Ge", 0.125, 0.125, 0.2972], ["Ge", 0.375, 0.375, 0.2972], ["Ge", 0.125, 0.625, 0.2972], ["Ge", 0.375, 0.875, 0.2972], ["Ge", 0.625, 0.125, 0.2972], ["Ge", 0.875, 0.375, 0.2972], ["Ge", 0.625, 0.625, 0.2972], ["Ge", 0.875, 0.875, 0.2972], ["Ge", 0.0, 0.0, 0.2547], ["Ge", 0.25, 0.25, 0.2547], ["Ge", 0.0, 0.5, 0.2547], ["Ge", 0.25, 0.75, 0.2547], ["Ge", 0.5, 0.0, 0.2547], ["Ge", 0.75, 0.25, 0.2547], ["Ge", 0.5, 0.5, 0.2547], ["Ge", 0.75, 0.75, 0.2547], ["Ge", 0.125, 0.375, 0.2123], ["Ge", 0.375, 0.125, 0.2123], ["Ge", 0.125, 0.875, 0.2123], ["Ge", 0.375, 0.625, 0.2123], ["Ge", 0.625, 0.375, 0.2123], ["Ge", 0.875, 0.125, 0.2123], ["Ge", 0.625, 0.875, 0.2123], ["Ge", 0.875, 0.625, 0.2123], ["Ge", 0.0, 0.25, 0.1698], ["Ge", 0.25, 0.0, 0.1698], ["Ge", 0.0, 0.75, 0.1698], ["Ge", 0.25, 0.5, 0.1698], ["Ge", 0.5, 0.25, 0.1698], ["Ge", 0.75, 0.0, 0.1698], ["Ge", 0.5, 0.75, 0.1698], ["Ge", 0.75, 0.5, 0.1698], ["Ge", 0.125, 0.125, 0.1274], ["Ge", 0.375, 0.375, 0.1274], ["Ge", 0.125, 0.625, 0.1274], ["Ge", 0.375, 0.875, 0.1274], ["Ge", 0.625, 0.125, 0.1274], ["Ge", 0.875, 0.375, 0.1274], ["Ge", 0.625, 0.625, 0.1274], ["Ge", 0.875, 0.875, 0.1274], ["Ge", 0.9962, 0.0, 0.0858], ["Ge", 0.2566, 0.2484, 0.0854], ["Ge", 0.9955, 0.5024, 0.0846], ["Ge", 0.2558, 0.7495, 0.084], ["Ge", 0.5005, 0.9954, 0.0825], ["Ge", 0.752, 0.2511, 0.0852], ["Ge", 0.4989, 0.4998, 0.0833], ["Ge", 0.7532, 0.7494, 0.0829], ["Ge", 0.1299, 0.3782, 0.0471], ["Ge", 0.3765, 0.1246, 0.0399], ["Ge", 0.1249, 0.8778, 0.0453], ["Ge", 0.3793, 0.626, 0.0382], ["Ge", 0.6286, 0.3736, 0.042], ["Ge", 0.8763, 0.1276, 0.0426], ["Ge", 0.6315, 0.8729, 0.0383], ["Ge", 0.8774, 0.6269, 0.0375], ["Ge", 0.0239, 0.2416, 0.0058], ["Ge", 0.219, 0.0233, 0.0022], ["Ge", 0.0271, 0.7422, 0.9994], ["Ge", 0.2218, 0.5201, 0.0022], ["Ge", 0.5252, 0.2312, 0.0001], ["Ge", 0.7373, 0.0256, 0.998], ["Ge", 0.5328, 0.723, 0.9952], ["Ge", 0.7353, 0.5089, 0.9967], ["Zr", 0.703, 0.5313, 0.8962], ["O", 0.1648, 0.5857, 0.6727], ["Ga", 0.0961, 0.5242, 0.8328], ["O", 0.505, 0.3965, 0.5951], ["O", 0.0346, 0.3809, 0.8129], ["Zr", 0.0759, 0.0866, 0.5101], ["O", 0.323, 0.2484, 0.4694], ["O", 0.3288, 0.4504, 0.5258], ["O", 0.6266, 0.6072, 0.9753], ["Ga", 0.2092, 0.4386, 0.7594], ["O", 0.8446, 0.4699, 0.7552], ["Ga", 0.8168, 0.7181, 0.6158], ["Ga", 0.1144, 0.17, 0.8855], ["O", 0.0819, 0.7233, 0.6045], ["Zr", 0.4435, 0.3213, 0.7494], ["Ga", 0.0223, 0.5978, 0.5697], ["O", 0.7041, 0.455, 0.6408], ["Ga", 0.9032, 0.3491, 0.9211], ["Zr", 0.7065, 0.2145, 0.8638], ["O", 0.468, 0.0453, 0.8171], ["Ga", 0.746, 0.2344, 0.7629], ["O", 0.119, 0.1333, 0.983], ["Ga", 0.6146, 0.872, 0.6563], ["O", 0.3056, 0.2888, 0.5799], ["Ga", 0.1137, 0.4256, 0.672], ["O", 0.2634, 0.4459, 0.9591], ["O", 0.8009, 0.9857, 0.9523], ["O", 0.9261, 0.0796, 0.5475], ["O", 0.6623, 0.7159, 0.6308], ["Ga", 0.0892, 0.9853, 0.7023], ["O", 0.3355, 0.4565, 0.7259], ["O", 0.7197, 0.8481, 0.702], ["O", 0.5821, 0.2378, 0.7773], ["Ga", 0.2152, 0.4199, 0.9097], ["O", 0.0881, 0.3211, 0.8986], ["O", 0.2176, 0.5493, 0.7977], ["O", 0.7871, 0.8102, 0.8106], ["O", 0.5757, 0.907, 0.7726], ["O", 0.7677, 0.3289, 0.5627], ["O", 0.982, 0.7353, 0.5346], ["O", 0.3746, 0.7119, 0.7251], ["O", 0.106, 0.1358, 0.4443], ["Zr", 0.075, 0.2224, 0.7827], ["O", 0.4188, 0.0488, 0.5467], ["O", 0.861, 0.4518, 0.8783], ["O", 0.8687, 0.7489, 0.7459], ["O", 0.6476, 0.6317, 0.4424], ["Ga", 0.5263, 0.0479, 0.5858], ["O", 0.098, 0.2581, 0.5211], ["O", 0.5222, 0.2547, 0.5187], ["O", 0.0612, 0.8557, 0.8022], ["O", 0.1941, 0.5493, 0.8751], ["Ga", 0.8863, 0.8293, 0.6987], ["O", 0.0312, 0.4308, 0.588], ["O", 0.9225, 0.2263, 0.7484], ["O", 0.3583, 0.7296, 0.8163], ["O", 0.7542, 0.2945, 0.7051], ["O", 0.7146, 0.066, 0.8329], ["Zr", 0.7892, 0.1131, 0.6846], ["O", 0.4684, 0.3078, 0.9593], ["O", 0.0163, 0.9443, 0.471], ["Ga", 0.9107, 0.3745, 0.7183], ["Zr", 0.4025, 0.3048, 0.6366], ["O", 0.8702, 0.8731, 0.5975], ["O", 0.6673, 0.1032, 0.564], ["Ga", 0.4396, 0.7844, 0.7685], ["O", 0.4313, 0.5888, 0.4719], ["Zr", 0.819, 0.0591, 0.5907], ["Ga", 0.7735, 0.8108, 0.8658], ["O", 0.9043, 0.9003, 0.8766], ["Zr", 0.3241, 0.6303, 0.5159], ["Ga", 0.2867, 0.0359, 0.7412], ["O", 0.6288, 0.1275, 0.981], ["O", 0.4891, 0.6324, 0.8796], ["O", 0.0695, 0.8259, 0.6975], ["O", 0.8381, 0.2146, 0.9001], ["O", 0.4888, 0.7925, 0.9518], ["O", 0.7856, 0.2916, 0.8135], ["Ga", 0.4813, 0.3145, 0.9061], ["Zr", 0.3673, 0.5536, 0.8448], ["O", 0.5316, 0.168, 0.8867], ["O", 0.1233, 0.6282, 0.9834], ["O", 0.4812, 0.4905, 0.6633], ["O", 0.8779, 0.3831, 0.4439], ["Ga", 0.4334, 0.3517, 0.5479], ["O", 0.7723, 0.4533, 0.9479], ["O", 0.0629, 0.1171, 0.8329], ["Ga", 0.0175, 0.8472, 0.5739], ["O", 0.6168, 0.8572, 0.8689], ["Zr", 0.8549, 0.4595, 0.8138], ["Ga", 0.9367, 0.7546, 0.7949], ["Ga", 0.938, 0.9409, 0.9308], ["O", 0.9544, 0.4015, 0.665], ["O", 0.2586, 0.9376, 0.9611], ["O", 0.3093, 0.9108, 0.6083], ["Ga", 0.4937, 0.7889, 0.8983], ["O", 0.1808, 0.8827, 0.863], ["Ga", 0.5485, 0.0764, 0.7629], ["Zr", 0.5502, 0.5722, 0.6141], ["O", 0.9666, 0.3379, 0.9702], ["O", 0.1158, 0.9602, 0.5576], ["O", 0.7639, 0.6884, 0.8982], ["O", 0.4102, 0.1335, 0.7409], ["Ga", 0.417, 0.0721, 0.868], ["O", 0.2061, 0.7242, 0.4712], ["O", 0.8639, 0.5832, 0.5895], ["O", 0.586, 0.4463, 0.7388], ["Ga", 0.371, 0.9874, 0.6519], ["O", 0.2472, 0.3574, 0.6546], ["Ga", 0.0698, 0.7102, 0.6589], ["Ga", 0.417, 0.787, 0.5911], ["Ga", 0.2301, 0.8326, 0.8133], ["Zr", 0.1731, 0.3796, 0.552], ["O", 0.1263, 0.0736, 0.7484], ["Ga", 0.2424, 0.9569, 0.9087], ["O", 0.3577, 0.3927, 0.8815], ["O", 0.1568, 0.5655, 0.5402], ["O", 0.9056, 0.708, 0.662], ["O", 0.9664, 0.6141, 0.8203], ["O", 0.8501, 0.1949, 0.6308], ["O", 0.4142, 0.6846, 0.6361], ["O", 0.9288, 0.0005, 0.6913], ["Zr", 0.0107, 0.7478, 0.4763], ["O", 0.7522, 0.208, 0.4797], ["O", 0.0121, 0.5827, 0.4594], ["O", 0.2466, 0.0442, 0.5049], ["O", 0.47, 0.632, 0.5644], ["O", 0.3307, 0.7961, 0.5426], ["O", 0.455, 0.4658, 0.8024], ["Zr", 0.8496, 0.393, 0.6088], ["O", 0.7002, 0.5395, 0.8265], ["O", 0.2467, 0.2852, 0.7763], ["O", 0.5143, 0.0565, 0.4655], ["O", 0.2436, 0.0192, 0.6863], ["O", 0.4433, 0.1264, 0.6281], ["Zr", 0.3484, 0.5978, 0.6859], ["Ga", 0.5948, 0.5368, 0.7843], ["O", 0.8531, 0.7776, 0.4531], ["Ga", 0.4023, 0.1267, 0.4967], ["O", 0.9984, 0.8117, 0.954], ["O", 0.7091, 0.0137, 0.6447], ["O", 0.0848, 0.395, 0.7271], ["O", 0.6163, 0.3749, 0.8828], ["O", 0.2706, 0.1159, 0.8875], ["Ga", 0.0367, 0.9553, 0.8499], ["Ga", 0.6829, 0.2356, 0.5273], ["O", 0.4832, 0.9218, 0.6831], ["O", 0.3772, 0.8701, 0.4416], ["O", 0.3969, 0.9195, 0.8884], ["O", 0.0642, 0.0278, 0.9075], ["Ga", 0.7054, 0.7971, 0.7569], ["O", 0.5018, 0.2868, 0.6905], ["O", 0.7031, 0.0876, 0.7381], ["Ga", 0.6282, 0.4001, 0.6874], ["Ga", 0.6022, 0.9565, 0.8273], ["Ga", 0.2824, 0.9522, 0.5512], ["O", 0.546, 0.8926, 0.6013], ["O", 0.5841, 0.6904, 0.7678], ["O", 0.3102, 0.9036, 0.7711]]}, "definitions": "The barrier for holes is the channel's valence edge less the insulator's, and that for electrons is the insulator's conduction edge less the channel's. By our own rule, the glass's valence edge passes over one filled level for every 20 anions, which in oxides usually puts it 0.2 to 0.7 eV under the highest, and with nitrogen can put it further. Its conduction edge passes over up to as many empty levels that are spread over fewer than ten atoms.", "run_times": ["r²SCAN and HSE06 on the channel's crystal in our DFT code (8 atoms): 44 s on 16 vCPUs (Intel Xeon).", "melt, quench and vibrations of the glass with PET-MAD, 6 runs (114 atoms): 2,698 to 2,878 s each on 4 vCPUs (AMD EPYC).", "r²SCAN relaxation of the glass in our DFT code, 6 runs (114 atoms): 90 to 799 s each on 16 vCPUs (AMD EPYC, Intel Xeon).", "levels of the glass in our DFT code, once with HSE06 and twice with dielectric-dependent PBE0, 6 runs (114 atoms): 331 to 737 s each on 16 vCPUs (AMD EPYC, Intel Xeon).", "melt and quench of the insulator on the channel with PET-MAD, 10 runs (247 atoms): 568 to 1,208 s each on 16 vCPUs (AMD EPYC, Intel Xeon).", "r²SCAN relaxation of the stack in our DFT code, 10 runs (247 atoms): 283 to 828 s each on 16 vCPUs (Intel Xeon)."]}